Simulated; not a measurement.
{"material": "amorphous As₄₃Se₅₇", "family": "infrared chalcogenide glasses", "design": {"base": "As", "second": "Se", "second_percent": 57, "third": null, "third_percent": 0, "fourth": null, "fourth_percent": 0}, "nominal_atomic_percent": {"As": 43.0, "Se": 57.0}, "method": "One cell of this glass, which learned potentials quenched from the melt and DFT then relaxed. One cell's values scatter about the glass's. The melts were cooled under a load, which was chosen to bring six trial glasses near their measured densities. So fast a quench leaves more disorder than a real glass has, and the composition may really crystallise or unmix. VASP then calculated the cells in r²SCAN+rVV10 at one k-point, without spin. A cell counts as relaxed if no force is over 0.15 eV/Å. A learned potential proposes how the ions follow a strain or a field, and directions in which it slides are pinned. That can leave one cell's modulus a fifth too high. The moduli are Voigt's averages, an upper bound. Neighbours are counted within 0.4 Å of the sum of their covalent radii but not across four-membered rings, and their means are over the atoms. The mean bond length averages each kind of bond's median. The formation energy is from the elements' crystals and molecules, whose runs had their own cutoff and k-meshes, with no correction. The electrons' responses are plain r²SCAN's. The spectrum is of independent electrons on a finer mesh, with the empty bands raised by HSE06's shift. Tauc's line is fitted where α is 100,000 to 400,000 per cm. The index is at 1550 nm, from that spectrum alone. The index leaves out the defects' absorption, below the Tauc gap or under 0.25 eV in r²SCAN. A nearly gapless cell's index can be a fifth from the others'.", "check_against_measurements": {"summary": "Against measurements on chalcogenide films and glasses, this method's mean error, and its root-mean-square error in a change, were: density 3% low and 4% (32 cases, and 1 with no value); Young's modulus 14% low and 20% (32 cases); index 7% high and 11% (18 cases); dielectric constant κ 4% high and 24% (8 cases, and 2 with no value); Tauc gap 22% low and 29% (27 cases). Over amorphous materials of all sorts, they were 1% high and 2% for 50 bond lengths, and 1% high and 13% for 53 coordination numbers. Between like materials the Tauc gap did no better than predicting no change. There were too few cases to judge dielectric constant κ. No formation energy or thermal conductivity was compared.", "properties": {"density": {"bar": "met", "least_change_taken_as_resolved": "10%"}, "Young's modulus": {"bar": "missed, with an error in a change of 20%, against a bar of 13% and 44% for predicting no change", "least_change_taken_as_resolved": "22%"}, "refractive index": {"bar": "missed, with an error in a change of 11%, against a bar of 3.5% and 22% for predicting no change", "least_change_taken_as_resolved": "13%"}, "mean bond length": {"bar": "missed, with an error in a change of 2.7% among films, against a bar of 2% and 22% for predicting no change", "least_change_taken_as_resolved": "4%"}, "mean coordination number": {"bar": "missed, with an error in a change of 13% (15% among films), against a bar of 10% and 69% for predicting no change", "least_change_taken_as_resolved": "17%"}}, "failed": {"Tauc gap, between like materials": "an error in a change of 29%, against a bar of 9% and 24% for predicting no change"}}, "atoms_in_the_cell": {"As": 42, "Se": 56}, "density_g_per_cm3": 4.416, "youngs_modulus_gpa": 14.582, "mean_coordination": 2.449, "mean_bond_length_angstrom": 2.433, "formation_energy_ev_per_atom": -0.022, "bulk_modulus_gpa": 13.556, "shear_modulus_gpa": 5.52, "failures": [], "structure_from_the_learned_potential": {"cubic_cell_side_angstrom": 14.16, "positions_angstrom": {"As": [[2.021, 6.802, 8.611], [5.693, 7.242, 2.919], [8.013, 6.08, 0.535], [9.737, 7.728, 5.754], [9.453, 0.074, 7.546], [4.484, 12.76, 4.172], [9.014, 1.666, 10.168], [11.512, 8.257, 8.897], [5.317, 12.1, 7.403], [0.336, 12.208, 3.982], [9.343, 0.257, 2.144], [14.045, 5.517, 11.749], [3.283, 9.924, 11.982], [11.602, 6.493, 0.886], [2.587, 8.147, 1.39], [7.892, 12.215, 0.073], [3.46, 3.575, 8.299], [11.622, 3.51, 10.425], [0.167, 1.816, 4.227], [13.564, 5.034, 1.329], [8.264, 2.224, 5.238], [13.709, 8.8, 2.993], [0.941, 12.872, 12.694], [7.261, 9.175, 7.33], [5.734, 10.207, 12.575], [7.08, 3.251, 12.83], [2.496, 8.13, 4.796], [13.506, 10.637, 11.294], [3.788, 1.981, 2.994], [5.346, 6.114, 6.793], [12.291, 0.098, 6.018], [11.418, 3.583, 5.912], [8.837, 9.522, 13.272], [2.916, 5.472, 6.708], [4.658, 3.891, 4.437], [2.338, 13.974, 8.321], [8.335, 12.296, 10.792], [11.169, 9.875, 0.108], [11.725, 12.414, 11.402], [3.953, 0.297, 12.612], [4.084, 7.814, 9.559], [3.765, 3.828, 13.152]], "Se": [[10.448, 2.075, 12.038], [13.385, 0.003, 11.553], [0.17, 3.19, 12.352], [2.094, 4.764, 9.874], [5.041, 8.49, 6.577], [8.433, 7.092, 7.717], [2.311, 6.326, 3.288], [5.591, 5.963, 9.204], [9.332, 10.086, 10.98], [5.554, 11.673, 0.333], [2.339, 10.392, 14.05], [6.548, 12.86, 5.488], [3.201, 0.528, 4.811], [6.727, 1.86, 10.885], [12.899, 3.069, 0.027], [6.301, 4.865, 2.993], [3.266, 7.481, 11.833], [0.197, 8.718, 5.301], [1.618, 2.984, 2.662], [9.337, 4.398, 5.019], [6.074, 2.744, 6.046], [3.445, 2.277, 11.317], [11.715, 0.272, 8.38], [12.322, 3.094, 3.696], [11.709, 7.452, 3.139], [2.622, 13.055, 10.943], [13.529, 9.626, 9.142], [5.338, 2.338, 0.132], [3.402, 11.565, 5.966], [2.075, 0.358, 14.129], [8.49, 12.136, 2.397], [0.652, 6.284, 13.881], [11.297, 9.271, 6.765], [13.839, 12.483, 6.311], [11.631, 5.61, 11.68], [10.196, 13.184, 5.437], [5.624, 5.113, 12.323], [4.669, 0.149, 8.309], [1.547, 1.984, 7.946], [8.236, 0.487, 14.154], [5.96, 11.817, 10.785], [7.959, 7.835, 2.211], [12.474, 5.996, 8.438], [4.788, 7.439, 0.693], [9.532, 3.813, 9.198], [9.939, 4.851, 1.284], [12.638, 8.88, 12.662], [3.079, 9.776, 3.1], [8.665, 12.087, 8.395], [13.496, 14.121, 2.89], [11.445, 12.203, 13.801], [7.583, 1.675, 2.991], [12.626, 10.972, 3.074], [8.787, 7.2, 12.692], [8.175, 9.479, 5.124], [12.668, 5.654, 6.11]]}}, "structure_relaxed_by_dft": {"cubic_cell_side_angstrom": 14.171, "positions_angstrom": {"As": [[1.966, 6.857, 8.685], [5.704, 7.197, 3.0], [8.032, 6.062, 0.669], [9.548, 7.782, 5.622], [9.414, 0.034, 7.621], [4.423, 12.765, 4.227], [9.124, 1.653, 10.15], [11.517, 8.419, 8.686], [5.337, 12.183, 7.425], [0.285, 12.268, 3.985], [9.403, 0.275, 2.245], [14.108, 5.529, 11.879], [3.331, 9.858, 12.063], [11.593, 6.483, 0.888], [2.689, 8.233, 1.37], [7.98, 12.207, 0.114], [3.333, 3.582, 8.304], [11.703, 3.565, 10.465], [0.157, 1.914, 4.169], [13.583, 5.128, 1.46], [8.271, 2.29, 5.27], [13.649, 8.877, 3.002], [0.89, 12.923, 12.616], [7.158, 9.232, 7.422], [5.796, 10.106, 12.678], [7.122, 3.092, 12.872], [2.471, 8.096, 4.8], [13.549, 10.767, 11.04], [3.77, 1.953, 3.035], [5.279, 6.108, 6.876], [12.307, 0.194, 6.033], [11.387, 3.633, 5.902], [9.12, 9.497, 13.428], [2.824, 5.537, 6.754], [4.572, 3.897, 4.445], [2.309, 13.998, 8.26], [8.201, 12.139, 10.784], [11.6, 9.63, 14.084], [11.703, 12.468, 11.416], [3.972, 0.212, 12.436], [4.096, 7.758, 9.673], [3.801, 3.635, 13.269]], "Se": [[10.533, 2.09, 12.036], [13.308, 0.114, 11.664], [0.311, 3.222, 12.577], [1.95, 4.776, 9.887], [4.924, 8.49, 6.689], [8.416, 7.182, 7.692], [2.389, 6.341, 3.228], [5.507, 5.84, 9.286], [9.419, 10.05, 11.092], [5.591, 11.845, 0.189], [2.361, 10.456, 14.089], [6.53, 12.918, 5.475], [3.126, 0.548, 4.85], [6.837, 1.742, 10.871], [12.944, 3.129, 0.149], [5.987, 4.763, 2.739], [3.324, 7.414, 11.946], [0.181, 8.694, 5.304], [1.618, 2.917, 2.5], [9.303, 4.472, 5.044], [6.071, 2.796, 6.043], [3.485, 2.278, 11.272], [11.688, 0.308, 8.398], [12.286, 3.161, 3.663], [11.609, 7.59, 3.105], [2.525, 13.035, 10.788], [13.498, 9.859, 8.823], [5.418, 2.025, 0.074], [3.386, 11.582, 6.057], [2.142, 0.318, 14.037], [8.487, 12.189, 2.472], [0.634, 6.399, 14.004], [11.317, 9.23, 6.489], [13.833, 12.565, 6.321], [11.68, 5.579, 11.829], [10.206, 13.3, 5.458], [5.634, 4.973, 12.499], [4.643, 0.215, 8.306], [1.44, 1.983, 7.92], [8.45, 0.449, 0.013], [5.933, 11.37, 10.624], [8.018, 7.739, 2.41], [12.514, 6.107, 8.399], [4.979, 7.67, 0.773], [9.628, 3.847, 9.227], [9.988, 4.814, 1.336], [12.626, 8.826, 12.059], [3.035, 9.816, 3.147], [8.7, 11.992, 8.401], [13.425, 0.021, 2.93], [11.78, 12.005, 13.797], [7.631, 1.723, 3.015], [12.54, 11.026, 3.175], [8.752, 7.186, 12.823], [8.022, 9.626, 5.186], [12.699, 5.673, 6.101]]}}, "run_times": ["melt and quench on a learned NEP in LAMMPS, and an anneal on PET-MAD-S 1.6, 6 runs (98 to 102 atoms): 964 to 1,169 s each on 4 vCPUs (AMD EPYC).", "r²SCAN+rVV10 relaxation in VASP, 6 runs (98 to 102 atoms): 335 to 1,030 s each on 16 vCPUs (AMD EPYC).", "r²SCAN response to a field in VASP, 3 runs (98 to 102 atoms): 1,243 to 3,345 s each on 16 vCPUs (AMD EPYC, Intel Xeon).", "r²SCAN+rVV10 elastic constants in VASP, 6 runs (98 to 102 atoms): 790 to 1,430 s each on 16 vCPUs (AMD EPYC).", "HSE06 levels in VASP, 4 runs (98 to 102 atoms): 122 to 321 s each on 16 vCPUs (AMD EPYC, Intel Xeon).", "r²SCAN optical spectrum in VASP, 4 runs (98 to 102 atoms): 360 to 776 s each on 16 vCPUs (AMD EPYC, Intel Xeon).", "r²SCAN+rVV10 force constants in VASP, 2 runs (102 atoms): 478 to 684 s each on 16 vCPUs (AMD EPYC).", "r²SCAN response to a field in VASP, with no result: 205 s on 16 vCPUs (AMD EPYC)."]}